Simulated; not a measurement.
{"formula": "Ba2RhPt", "space_group": "R3m", "property": "electric field gradients and quadrupole couplings", "method": {"name": "r²SCAN+rVV10", "program": "dft", "known_error": "These runs use the DFT code's usual PAW data, as the ground state did."}, "notes": ["The gradients are for atoms at rest. Vzz is the tensor's principal value of largest size. A coupling is the size of eQVzz/h, for the isotope's tabulated quadrupole moment Q (Stone, IAEA, INDC(NDS)-0833, 2021). A site's number counts its element's sites in the structure's order.", "Spin–orbit coupling is left out, which can move the gradients at and beside Pt. In our tests it moved some heavy elements' by next to nothing, and Bi's in Bi₂Se₃ by over half.", "We haven't compared a gradient at Pt with measurement, so the known error doesn't cover it.", "The gradients are those of the magnetic state, whose order, uneven filling of the orbitals or slight distortion can give a site a gradient or an asymmetry that the structure's symmetry forbids. Where it makes a site's atoms differ, the largest is given. An NQR line leaves out the hyperfine field of that order, which would split it.", "The remaining notes are on the crystal's structure and ground state.", "r²SCAN+rVV10 can give a metal moments that are too large, or that the real one lacks, and can choose the wrong order."], "caution": "Some of these results are doubtful; see the notes after them.", "values": {"sites": {"Ba1": {"Vzz_1e21_V_per_m2": -2.7, "asymmetry": 0.0, "isotope": "137Ba", "quadrupole_coupling_size_MHz": 15.4, "highest_NQR_line_MHz": 7.7}, "Ba2": {"Vzz_1e21_V_per_m2": -2.67, "asymmetry": 0.0, "isotope": "137Ba", "quadrupole_coupling_size_MHz": 15.3, "highest_NQR_line_MHz": 7.63}, "Rh": {"Vzz_1e21_V_per_m2": -1.28, "asymmetry": 0.0}, "Pt": {"Vzz_1e21_V_per_m2": 9.21, "asymmetry": 0.0, "Vzz_axis": "along c"}}}, "structure": {"cell": {"a": 4.457, "c": 25.316}, "sites": [["Ba", "3a", 0, 0, 0], ["Ba", "3a", 0, 0, 0.1595], ["Rh", "3a", 0, 0, 0.413], ["Pt", "3a", 0, 0, 0.7465]], "relaxed_in": "r²SCAN+rVV10", "starting_structure": "a calculated one from the Alexandria database"}, "ground_state": {"method": "r²SCAN+rVV10", "program": "dft", "energy_above_hull_meV_per_atom": 22, "magnetic_order": "ferromagnetic", "kind_of_order_is_decided_in_this_method": false}, "notes_on_the_results": {"notes": ["By Löwdin's projections in the DFT code, Pt's d orbitals hold 9.00 electrons, and dxy + dx²−y² − (dxz + dyz)/2 − dz² is −0.27, with z along the axis of Vzz. These counts move charge from anions to cations, so they compare only between sites with like neighbours, and to about 0.03 electron. A positive imbalance makes Vzz more positive, but uneven p orbitals, which aren't counted, often outweigh it.", "The gradient at Pt is what is left of large parts that cancel.", "At Ba1, Ba2 and Rh, a coarser mesh of k-points may change the gradient by up to a quarter, or by 0.04 × 10²¹ V/m² where it is small.", "The remaining notes are on the crystal's structure and ground state.", "The crystal's relaxation began in space group Cm with 4 atoms in the primitive cell, and ended within 0.03 Å of the higher symmetry of space group R3m.", "The magnetic order is undecided, since no order with opposed spins was tried."]}, "run_times": {"this_property": ["r²SCAN+rVV10 single point with electric field gradients (4 atoms, 7,500 k-points, spin-polarised): 5.2 min on 16 vCPUs (Intel Xeon).", "r²SCAN+rVV10 single point with electric field gradients on a coarser k-mesh as a check (4 atoms, 2,592 k-points, spin-polarised): 2.9 min on 16 vCPUs (Intel Xeon).", "r²SCAN+rVV10 single point (4 atoms, 1,575 k-points, spin-polarised): 1.8 min on 16 vCPUs (AMD EPYC).", "Together these used 2.6 vCPU-hours."]}}